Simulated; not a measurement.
{"formula": "Tb2Ti3Si4", "space_group": "P4_12_12", "property": "magnetic moments under pressure", "method": {"name": "r²SCAN, from cells of slightly less and more volume with the shape and atoms relaxed, at 0 K", "program": "our DFT code", "known_error": "In our tests of r²SCAN on three strongly magnetic metals, the net moment's fall with pressure was within 12% of the measured one in two of them, but three times too small in YFe₂, and in 29 crystals whose d ln m/d ln V was 1 or more, another meta-GGA found no magnetic order in half, and typically differed by a factor of two in the rest; none of those tests used our PAW files with 4f in the core."}, "notes": ["The remaining notes are on the crystal's structure and ground state.", "Tb is calculated as trivalent, with its 4f electrons held in the core, so their moment and levels are left out. Its PAW file is pslibrary's, regenerated with an added f projector that was set by agreement with VASP.", "r²SCAN can give a metal moments that are too large, or that the real one lacks, and can choose the wrong order."], "values": {"log_moment_slope_with_log_volume": 4.56, "hydrostatic_bulk_modulus_GPa": 117}, "structure": {"cell": {"a": 7.063, "c": 12.968}, "sites": [["Tb", "8b", 0.0009, 0.3402, 0.0338], ["Ti", "4a", 0.6717, 0.6717, 0], ["Ti", "8b", 0.0085, 0.1535, 0.6238], ["Si", "8b", 0.0476, 0.71, 0.9357], ["Si", "8b", 0.1292, 0.2038, 0.8157]], "relaxed_in": "r²SCAN", "starting_structure": "a measured one from the Crystallography Open Database"}, "ground_state": {"method": "r²SCAN", "program": "our DFT code", "energy_above_hull_meV_per_atom": 0, "magnetic_order_without_4f_moments": "ferromagnetic"}, "notes_on_the_results": {"notes": ["With 2% less and more volume (steps of 0.02 in ln V), and the shape and atoms relaxed, in the same magnetic order, the pressure changes by +2.44 and −2.24 GPa, which is a bulk modulus of 117 GPa. Each 1% of volume changes a by 0.34% and c by 0.31%.", "The integral of the spin density's size, which is 0.19 μB per atom, changes by −8.17% when squeezed and by +10.08% when stretched, so d ln m/d ln V is 4.56. The net moment changes by −0.111 and +0.139 μB per formula unit."]}, "run_times": {"this_property": ["Our DFT code, r²SCAN relaxation in a fixed cell, 5 runs (36 atoms, 150 k-points, spin-polarised): from 1.9 min (2 steps) to 3.7 min (4 steps) on 16 vCPUs (AMD EPYC), summing to 15 min."]}}